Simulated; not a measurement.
{"formula": "Ba2In5P5", "space_group": "Pnma", "property": "point defect", "of": {"defect": "O on P's site", "site": ["P", "4c", 0.3849, 0.25, 0.5116]}, "method": {"name": "HSE06 supercell at one k-point, with the atoms held where r²SCAN+rVV10 left them after a search in PBEsol, and corrected for its size", "program": "VASP 6.6.1, with our DFT code for the band gap and the permittivities, and pydefect 0.10.1 for the correction"}, "notes": ["Only the nearest neighbours are listed, so longer bonds may be left out."], "caution": "The crystal's structure or ground state is in some doubt; see the notes after the results.", "structure": {"cell": {"a": 17.316, "b": 4.17, "c": 17.519}, "sites": [["Ba", "4c", 0.0196, 0.25, 0.1216], ["Ba", "4c", 0.0415, 0.25, 0.63], ["In", "4c", 0.1576, 0.25, 0.3102], ["In", "4c", 0.1717, 0.25, 0.9412], ["In", "4c", 0.2897, 0.25, 0.6258], ["In", "4c", 0.3134, 0.25, 0.2767], ["In", "4c", 0.3298, 0.25, 0.9725], ["P", "4c", 0.084, 0.25, 0.4412], ["P", "4c", 0.1046, 0.25, 0.8088], ["P", "4c", 0.3025, 0.25, 0.1249], ["P", "4c", 0.3849, 0.25, 0.5116], ["P", "4c", 0.3917, 0.25, 0.7353]], "relaxed_in": "r²SCAN+rVV10", "starting_structure": "a measured one from the Crystallography Open Database"}, "values": {"host_band_gap_eV": 0.86, "stable_charges": [1, -1], "transition_levels": [{"charges": "+1/-1", "above_valence_band_eV": 0.45, "below_conduction_band_eV": 0.4}]}, "ground_state": {"method": "r²SCAN+rVV10", "program": "our DFT code", "energy_above_hull_meV_per_atom": 0, "magnetic_order": "none"}, "notes_on_the_results": {"notes": ["Charges from +1 to −1 were calculated, in a supercell of 144 atoms whose images lie 12.5 Å apart. There, at one mean-value k-point, away from Γ, VASP relaxed 13 defect structures with PBEsol, and then, with r²SCAN+rVV10, the best at each charge that the defect held. A relaxation stops, often at its first step in the second functional, once it is predicted to gain under 4 meV more in the first or 8 meV in the second, and that gain is counted. One that runs out of steps may have up to 50 meV left. The size correction (after Kumagai and Oba) uses a static permittivity of 18 to 22 by axis. Of three sites it is on the one that is lowest at a charge of +1, by 0.18 and 0.56 eV in PBEsol. Its other charges were started only there, and on another site its levels may differ. Of the five sites that P has, only three were calculated.", "VASP then ran HSE06 on four of the defect's structures and on the perfect cell, with the atoms held. Those are the states that were stable in r²SCAN or might become so, and the hybrid hasn't tested any other charge. The valence-band top is the perfect cell's highest level, moved by r²SCAN's step from its k-point to the true top, and the gap of 0.9 eV is HSE06's by our DFT code.", "As the Fermi level rises through the gap, the defect's charge goes from +1 to −1. (+1/−1) lies 0.45 eV above the valence-band top and 0.40 eV below the conduction-band bottom. It takes more than one electron at once (negative U), and there the charge 0 lies 0.19 eV higher.", "Counting from the valence-band top, the study from r²SCAN+rVV10's energies, in the same gap, has (+1/−1) at 0.38 eV.", "At a charge of +1, it has 3 In at 2.22 to 2.31 Å, where P had 3 In at 2.61 Å, and lies 0.5 Å off the site. At a charge of −1, it has 2 In at 2.18 to 2.43 Å and 1 Ba at 2.64 Å, where P had 3 In at 2.61 Å (of which 1 In is now 3.16 Å away), and lies 0.8 Å off the site, and one In atom has moved 0.7 Å towards the defect's site.", "The remaining notes are on the crystal's structure and ground state.", "At its size, the gap in r²SCAN+rVV10 is typically 20 to 40% too narrow, by our tests, and can be under half the real one."], "on_the_method": {"known_error": "Twenty donors' levels were 0.13 eV from measured ones on average, but the eight deeper than 0.1 eV were 0.3 off and the worst 1.2."}}, "run_times": {"this_property": ["Our DFT code, r²SCAN single point (48 atoms, 8 k-points): 37 s on 4 vCPUs (AMD EPYC).", "Our DFT code, r²SCAN single point (48 atoms, 40 k-points): 25 s on 16 vCPUs (AMD EPYC).", "Our DFT code, r²SCAN single point with band energies, 2 runs (48 atoms, 24 k-points): 30 s (bands at 5 k-points) and 77 s (bands at 68 k-points) on 16 vCPUs (AMD EPYC).", "Our DFT code, HSE06 single point with band energies (48 atoms, 5 k-points, bands at 1 k-point): 4.8 min on 32 vCPUs (AMD EPYC).", "Our DFT code, r²SCAN single point with band energies (48 atoms, 24 k-points, bands at 4 k-points): 43 s on 4 vCPUs (Intel Xeon 6975P-C).", "Our DFT code, r²SCAN DFPT Γ-point phonons, permittivity and Born charges with their ground state (48 atoms, 40 k-points, further k-points of its own for the field's response): 27 min on 16 vCPUs (AMD EPYC).", "pydefect, finite-size charge corrections, 19 runs: 2 to 4 s each on 4 vCPUs, summing to 55 s.", "Its runs, timed or not, include those on the perfect crystal, and the semilocal search for the defect's structures."]}}